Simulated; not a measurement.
{"formula": "Co2RhBr8", "space_group": "C2/m", "property": "magnetic ground state among collinear orders", "method": {"name": "r²SCAN+U+rVV10 (U = 2.3 eV on Co)", "program": "dft", "known_error": "On oxides and halides with a U in our tests, it told rightly whether a magnet has a net moment or is an antiferromagnet in 158 of 184, missed measured ordered moments by 0.3 μB on average, and gave an order to 10 of 11 that really have none. Its competing phases and elements may have used any of our builds. Put on one zero, their energies agreed within 0.13 meV per atom in nine of ten, but about one magnetic run in fifty ended in another state."}, "notes": ["The moments are spins alone, and a site's is that within a sphere whose radius is about 0.4 of its atom's shortest bond.", "A label such as Br1 counts that element's sites, in the structure's order."], "caution": "Some of these results are doubtful; see the notes after them.", "structure": {"cell": {"a": 13.498, "b": 7.117, "c": 6.309, "beta": 86.76}, "sites": [["Co", "4i", 0.1592, 0, 0.4077], ["Rh", "2a", 0, 0, 0], ["Br", "4i", 0.1608, 0, 0.7914], ["Br", "4i", 0.3297, 0, 0.314], ["Br", "8j", 0.0684, 0.2449, 0.2338]], "relaxed_in": "r²SCAN+U+rVV10 (U = 2.3 eV on Co)", "starting_structure": "a calculated one from the Alexandria database"}, "values": {"magnetic_order": "antiferromagnetic", "kind_of_order_is_decided_in_this_method": true, "net_moment_μB_per_formula_unit": 0.0, "site_moments_μB": {"Co": [2.57, -2.57], "Rh": [0.19, -0.19], "Br1": [0.09, -0.09], "Br2": [0.08, -0.08], "Br3": [0.05, -0.05]}, "list_of_orders": [{"order": "the ground state's order (spins opposed in none of the Co–Co pairs at 4.39 Å, half at 4.50 Å and none at 6.30 Å)", "energy_meV_per_magnetic_atom": -4.8}, {"order": "spins opposed in all of the Co–Co pairs at 4.39 Å, none at 4.50 Å and all at 6.30 Å", "energy_meV_per_magnetic_atom": -3.3}, {"order": "spins opposed in all of the Co–Co pairs at 4.39 Å, all at 4.50 Å and none at 6.30 Å", "energy_meV_per_magnetic_atom": -2.0}, {"order": "spins opposed in none of the Co–Co pairs at 4.39 Å, all at 4.50 Å and none at 6.30 Å", "energy_meV_per_magnetic_atom": -1.6}, {"order": "parallel spins", "energy_meV_per_magnetic_atom": 0}]}, "ground_state": {"method": "r²SCAN+U+rVV10", "program": "dft", "energy_above_hull_meV_per_atom": 112}, "notes_on_the_results": {"notes": ["By their coarse meshes of k-points, the list's energies can be several meV off.", "Spins are parallel out to 4.39 Å, and opposed in half of the Co–Co pairs at 4.51 Å and in none at 6.31 Å. The spins form (110) layers 2.0 to 4.3 Å apart, two up and two down.", "This is the lowest state found from 20 collinear starts. The list's distances and energies, per Co, are from rougher runs with fewer k-points, on the structure relaxed from parallel spins. With the two compared states relaxed and with the full k-points, this state lies 8.4 meV per Co below parallel spins. The list leaves out further states, from −0.1 up.", "In its magnetic order, a distortion strains the crystal by up to 0.4% and shifts atoms by up to 0.02 Å, which is averaged out in the structure that is given.", "The electrons with a U may settle in several states, and this is the lowest that a search found in this cell.", "The ground state's Fermi level lies about 0.3 eV below a gap of about 1.4 eV, with 2 holes between them for every 22 atoms.", "The crystal comes out as a metal with its U, which suits insulators: a U favours moments, and an order of charges or orbitals that would open a gap can be missed."]}}